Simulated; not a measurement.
{"formula": "Ca8CuSn2", "space_group": "C2/m", "property": "electric field gradients and quadrupole couplings", "method": {"name": "r²SCAN", "program": "dft", "known_error": "In our tests on 74 crystals, 83 quadrupole couplings of various elements lay typically 10% from the measured ones, and within 25% four times in five, though small ones can be far off."}, "notes": ["The gradients are for atoms at rest. Vzz is the tensor's principal value of largest size. A coupling is the size of eQVzz/h, for the isotope's tabulated quadrupole moment Q (Stone, IAEA, INDC(NDS)-0833, 2021). A site's number counts its element's sites in the structure's order.", "Spin–orbit coupling is left out, which can move the gradients at and beside Sn. In our tests it moved some heavy elements' by next to nothing, and Bi's in Bi₂Se₃ by over half."], "caution": "Some of these results are doubtful; see the notes after them.", "values": {"sites": {"Ca1": {"Vzz_1e21_V_per_m2": -1.72, "asymmetry": 0.34, "isotope": "43Ca", "quadrupole_coupling_size_MHz": 1.7, "highest_NQR_line_MHz": 0.36}, "Ca2": {"Vzz_1e21_V_per_m2": -1.68, "asymmetry": 0.2, "isotope": "43Ca", "quadrupole_coupling_size_MHz": 1.66, "highest_NQR_line_MHz": 0.354}, "Ca3": {"Vzz_1e21_V_per_m2": -0.65, "asymmetry": 0.55, "isotope": "43Ca", "quadrupole_coupling_size_MHz": 0.643, "highest_NQR_line_MHz": 0.133}, "Ca4": {"Vzz_1e21_V_per_m2": 2.16, "asymmetry": 0.16, "isotope": "43Ca", "quadrupole_coupling_size_MHz": 2.13, "highest_NQR_line_MHz": 0.455}, "Cu": {"Vzz_1e21_V_per_m2": -0.69, "asymmetry": 0.42, "Vzz_axis": "at 12° to its shortest bond (to Ca)", "isotope": "63Cu", "quadrupole_coupling_size_MHz": 3.69, "highest_NQR_line_MHz": 1.9}, "Sn": {"Vzz_1e21_V_per_m2": 5.67, "asymmetry": 0.91}}}, "structure": {"cell": {"a": 19.072, "b": 5.299, "c": 7.279, "beta": 108.38}, "sites": [["Ca", "4i", 0.0951, 0, 0.426], ["Ca", "4i", 0.1517, 0, 0.9464], ["Ca", "4i", 0.2938, 0, 0.7117], ["Ca", "4i", 0.476, 0, 0.2081], ["Cu", "2a", 0, 0, 0], ["Sn", "4i", 0.3148, 0, 0.2922]], "relaxed_in": "r²SCAN", "starting_structure": "a calculated one from the Alexandria database"}, "ground_state": {"method": "r²SCAN", "program": "dft", "energy_above_hull_meV_per_atom": 63, "magnetic_order": "none"}, "notes_on_the_results": {"notes": ["By Löwdin's projections, Cu's d orbitals hold 9.76 electrons, and dxy + dx²−y² − (dxz + dyz)/2 − dz² is 0.00, with z along the axis of Vzz. These counts move charge from anions to cations, so they compare only between sites with like neighbours, and to about 0.03 electron. A positive imbalance makes Vzz more positive, but uneven p orbitals, which aren't counted, often outweigh it.", "At Ca1, Ca2, Ca3, Ca4 and Sn, a coarser mesh of k-points may change the gradient by up to a quarter, or by 0.04 × 10²¹ V/m² where it is small.", "Where the asymmetry is near 1, Vzz's sign and axis say little."]}, "run_times": {"this_property": ["r²SCAN single point with electric field gradients, 2 runs (11 atoms): 13 s (240 k-points) and 38 s (576 k-points) on 16 vCPUs (AMD EPYC).", "r²SCAN single point (11 atoms, 240 k-points): 21 s on 16 vCPUs (AMD EPYC).", "Together these used 19 vCPU-minutes."]}}